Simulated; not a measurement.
{"formula": "Ca7Sb3N2", "space_group": "I4/mmm", "property": "electric field gradients and quadrupole couplings", "method": {"name": "r²SCAN+rVV10", "program": "dft", "known_error": "In our tests on 74 crystals, 83 quadrupole couplings of various elements lay typically 10% from the measured ones, and within 25% four times in five, though small ones can be far off."}, "notes": ["The gradients are for atoms at rest. Vzz is the tensor's principal value of largest size. A coupling is the size of eQVzz/h, for the isotope's tabulated quadrupole moment Q (Stone, IAEA, INDC(NDS)-0833, 2021). A site's number counts its element's sites in the structure's order.", "Spin–orbit coupling is left out, which can move the gradients at and beside Sb. In our tests it moved some heavy elements' by next to nothing, and Bi's in Bi₂Se₃ by over half."], "caution": "Some of these results are doubtful; see the notes after them.", "values": {"sites": {"Ca1": {"Vzz_1e21_V_per_m2": -8.13, "asymmetry": 0.0, "isotope": "43Ca", "quadrupole_coupling_size_MHz": 8.02, "highest_NQR_line_MHz": 1.72}, "Ca2": {"Vzz_1e21_V_per_m2": -3.81, "asymmetry": 0.0, "isotope": "43Ca", "quadrupole_coupling_size_MHz": 3.76, "highest_NQR_line_MHz": 0.806}, "Ca3": {"Vzz_1e21_V_per_m2": -8.57, "asymmetry": 0.04, "isotope": "43Ca", "quadrupole_coupling_size_MHz": 8.45, "highest_NQR_line_MHz": 1.81}, "Sb1": {"Vzz_1e21_V_per_m2": 1.64, "asymmetry": 0.0, "Vzz_axis": "along c", "isotope": "121Sb", "quadrupole_coupling_size_MHz": 21.5, "highest_NQR_line_MHz": 6.46}, "Sb2": {"Vzz_1e21_V_per_m2": -5.53, "asymmetry": 0.0, "Vzz_axis": "along c (towards a neighbouring Ca)", "isotope": "121Sb", "quadrupole_coupling_size_MHz": 72.6, "highest_NQR_line_MHz": 21.8}, "N": {"Vzz_1e21_V_per_m2": 0.92, "asymmetry": 0.0, "isotope": "14N", "quadrupole_coupling_size_MHz": 0.455, "highest_NQR_line_MHz": 0.341}}}, "structure": {"cell": {"a": 4.789, "c": 25.586}, "sites": [["Ca", "2a", 0, 0, 0], ["Ca", "4e", 0, 0, 0.1936], ["Ca", "8g", 0, 0.5, 0.0956], ["Sb", "2b", 0, 0, 0.5], ["Sb", "4e", 0, 0, 0.3185], ["N", "4e", 0, 0, 0.0952]], "relaxed_in": "r²SCAN+rVV10", "starting_structure": "a calculated one from the Alexandria database"}, "ground_state": {"method": "r²SCAN+rVV10", "program": "dft", "energy_above_hull_meV_per_atom": 29, "magnetic_order": "none"}, "notes_on_the_results": {"notes": ["At Sb1, a coarser mesh of k-points changes the gradient by 11%.", "By Löwdin's projections, Sb1's p orbital along the axis of Vzz holds 1.36 electrons, and the two across it 1.39 each on average; Sb2's p orbital along the axis of Vzz holds 1.42 electrons, and the two across it 1.38 each on average. These counts move charge from anions to cations, so they compare only between sites with like neighbours, and to about 0.03 electron. In our tests an imbalance of under 0.2 electron followed the gradient poorly.", "At Ca1, Ca2, Ca3 and N, a coarser mesh of k-points may change the gradient by up to a quarter, or by 0.04 × 10²¹ V/m² where it is small."]}, "run_times": {"this_property": ["r²SCAN+rVV10 single point with electric field gradients (12 atoms, 675 k-points): 12 s on 16 vCPUs (AMD EPYC).", "r²SCAN+rVV10 single point with electric field gradients (12 atoms, 288 k-points): 26 s on 4 vCPUs (AMD EPYC).", "r²SCAN+rVV10 single point (12 atoms, 288 k-points): 31 s on 4 vCPUs (AMD EPYC).", "Together these used 7.0 vCPU-minutes."]}}